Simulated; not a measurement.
{"formula": "PtGaAl", "space_group": "F-43m", "property": "orbital make-up of the electronic states", "method": {"name": "r²SCAN, with Löwdin's projections of the states", "program": "our DFT code", "known_error": "In our tests on 61 crystals, our DFT code and VASP agreed within 0.05 eV on a centre and 1 point on a share nine times in ten, but another choice of orbitals often changes a share by 10 to 60% of itself, and typically moves a centre by 0.1 eV, or by 0.3 for an early metal's d and 0.7 for a metal's p."}, "notes": ["Our DFT code projects the states on free atoms' orbitals, made orthogonal by Löwdin's method, and our own script averages over energy, so counts and shares are approximate.", "A shell's centre is the mean energy of the middle 80% of its filled states, over all its element's atoms, and its marks are the means around their 10% and 90% points. Its count includes its share of the bonds, so a formally empty shell has one too.", "Energies are from the Fermi level, and states are counted down to −12 eV, or −17 for Ga 4s, Ga 4p and Al 3p. A shell may have gaps between its marks, so its centre is a mean and needn't be a level. Weight in a distant band can pull a mark far out, and the centre too.", "Densities of states are of both spins, and are converged to about 5%, except beside narrow peaks and in dips. Those at the Fermi level are averaged over about 0.1 eV, so beside a steep edge they take in its tail.", "The rest of the states lies in shells that aren't named, such as most elements' outer s, or in no orbital, as between the atoms. Most metals' empty p shells aren't projected on, so their neighbours' counts and shares take in part of that weight.", "These states are calculated without spin–orbit coupling, which would split Pt 5d."], "structure": {"cell": {"a": 5.914}, "sites": [["Pt", "4a", 0, 0, 0], ["Ga", "4c", 0.25, 0.25, 0.25], ["Al", "4d", 0.75, 0.75, 0.75]], "relaxed_in": "r²SCAN", "starting_structure": "a calculated one from the Alexandria database"}, "values": {"filled_shells": {"Pt 5d": {"electrons_per_atom": 9.0, "centre_eV": -4.22, "lower_mark_eV": -5.9, "upper_mark_eV": -2.6}, "Ga 4s": {"electrons_per_atom": 1.1, "centre_eV": -6.95, "lower_mark_eV": -9.6, "upper_mark_eV": -1.9}, "Ga 4p": {"electrons_per_atom": 2.1, "centre_eV": -3.83, "lower_mark_eV": -7.6, "upper_mark_eV": -0.5}, "Al 3p": {"electrons_per_atom": 1.9, "centre_eV": -4.13, "lower_mark_eV": -8.7, "upper_mark_eV": -0.6}}, "states_at_the_fermi_level_per_eV_per_atom": 0.36, "mean_states_per_eV_per_atom_in_ranges_from_the_fermi_level": {"−1.5 to 0 eV": 0.38, "−0.3 to 0 eV": 0.37, "0 to 0.3 eV": 0.36, "0 to 1.5 eV": 0.3}, "shares_at_the_fermi_level_percent": {"Ga 4p": 35, "Al 3p": 29, "Pt 5d": 18, "Ga 4s": 5, "the rest": 12}, "states_at_the_fermi_level_per_eV_per_atom_of_its_element": {"Pt 5d": 0.2, "Ga 4s": 0.057, "Ga 4p": 0.39, "Al 3p": 0.32}}, "ground_state": {"method": "r²SCAN", "program": "our DFT code", "energy_above_hull_meV_per_atom": 8, "magnetic_order": "none"}, "notes_on_the_results": {"notes": ["Within 1.5 eV of the Fermi level the density of states, per eV and atom and averaged over about 0.1 eV, is highest (0.42) at −0.85 eV. Within 1.5 eV of the Fermi level it is lowest (0.19) at the upper end of that range."]}, "run_times": {"this_property": ["Our DFT code, r²SCAN single point with density of states (3 atoms, 10×10×10 k-mesh, 19×19×19 k-mesh for the density of states): 14 s on 4 vCPUs (AMD EPYC)."]}}